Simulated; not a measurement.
{"formula": "KBeP", "space_group": "C2/m", "property": "band gap", "method": {"name": "HSE06, without phonons or spin–orbit coupling, but for the values that name the coupling", "program": "dft", "known_error": "In our tests on 150 semiconductors to which it gave 1 to 4 eV, HSE06 missed the measured gap by 0.3 eV on average, and was up to about 1 eV too narrow in ionic ones."}, "notes": ["HSE06's band edges were sought on its k-mesh, at points where the ground state's bands lie at or near their edges, and where its own levels pointed to a narrower gap. So a place that symmetry doesn't fix is usually taken from those bands, and is only rough.", "Coordinates of k are in the reciprocal axes of the conventional cell."], "structure": {"cell": {"a": 12.736, "b": 3.712, "c": 5.964, "beta": 105.2}, "sites": [["K", "4i", 0.0887, 0, 0.3119], ["Be", "4i", 0.215, 0, 0.9145], ["P", "4i", 0.359, 0, 0.1994]], "relaxed_in": "r²SCAN", "starting_structure": "a calculated one from the Alexandria database"}, "values": {"band_gap_eV": 2.76, "gap_type": "indirect", "valence_top_at": "zone-boundary point k = (1, 0, 0)", "conduction_bottom_at": "near k = (0.27, 0.44, 0.22)", "least_direct_gap_eV": 2.82, "least_direct_gap_at": "Γ", "band_gap_with_spin_orbit_eV": 2.76}, "ground_state": {"method": "r²SCAN", "program": "dft", "energy_above_hull_meV_per_atom": 0, "band_gap_eV": 2.35, "magnetic_order": "none"}, "notes_on_the_results": {"notes": ["Spin–orbit coupling doesn't change the gap in r²SCAN on this structure, and so is taken not to change HSE06's."]}, "run_times": {"this_property": ["HSE06 single point with band energies (6 atoms, 72 k-points, bands at 10 k-points): 13 s on 16 vCPUs (Intel Xeon).", "r²SCAN+SOC single point with band energies (6 atoms, 72 k-points, with a search for the band edges over many further k-points): 9 s on 16 vCPUs (Intel Xeon).", "Together these used 5.9 vCPU-minutes.", "Of these, the runs added for a study of the band edges with spin–orbit coupling (methods run: r²SCAN+SOC) used 2.4 vCPU-minutes.", "A calculation may also rest on runs that weren't added for it."]}}